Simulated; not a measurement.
{"series": "F on the dangling bonds in a stack of nitrided SiO₂ on strained Si₀.₇₅Ge₀.₂₅(110)", "what_changes": "the site", "about": "These values are gathered from the members' own records, and the series may have further members that aren't given here. A pair of members is compared in the methods that have both. The methods disagree on it if two put it in opposite orders, each by more than any stated margin, and it's otherwise too close to tell if one is within that margin. Signs are counted likewise. A percentage is null where the mean size is within the margin. Agreement between methods doesn't show that they're right.", "quantities": [{"quantity": "the binding energy against the free atoms or radicals, in eV, with the Fermi level at mid-gap in Si₀.₇₅Ge₀.₂₅", "methods_and_checks": ["Plane-wave PAW DFT, with waves that fade out about a cutoff of 510 eV and end at 561, the one k-point (¼, ¼, ¼) and 0.01 eV of Gaussian smearing. The meta-GGA r²SCAN and the screened hybrid HSE06 each relaxed all the atoms, at a fixed lattice. The learned potential PET-MAD proposed the forms. Each defect is in its lowest held charge, and a group such as OH is whole unless a note says otherwise. A layer's band edges are calculated apart, in the same functional on a k-mesh, and lined up by the potential at its inner atoms. They are the bulk material's, and lack a thin layer's confinement, though a monolayer's are those of the lone sheet. A crystal's have r²SCAN's shift from spin–orbit coupling, which nothing else has, and a glass's lie in the tails of its bands. Against 10 measured activation energies of H₂'s reaction with dangling bonds and of the H's loss, with zero-point terms, HSE06 was 0.35 eV off on average (16% of their size). That missed our marks, but beat predicting no change between like cases. The others' mean misses were: HISS 0.36 eV (17%), r²SCAN 0.39 eV (18%). At the Si and Ge of a channel, its barriers counted from H₂ in the gas were on average 0.33 eV too low (21%), and its energies to free an H atom 0.48 eV too high (18%). Some of the measured barriers count from H₂ dissolved in the oxide, which could move that first error by 0.1 eV (6%) either way. Those are all in Si, SiGe, SiC or SiO₂, and no other material's, passivant's or step's energy was checked. r²SCAN's anharmonic X–H stretches were on average 2.6% from 12 measured ones, some of them on free surfaces. That failed our check, as it did no better between like cases than predicting no change. Against 10 measured levels of dangling bonds at Si and SiC under SiO₂, HSE06 was 0.58 eV off on average (28% of the gap). That failed our check, as it did no better between like cases than predicting no change. On Si its +1/0 levels were on average 0.31 eV too low (28%), and its 0/−1 levels 0.13 eV too high (12%). On SiC those of a C adatom over a second-layer C, which may not be the measured centre, were 2.01 eV too high (62%). Against 46 measured levels of main-group defects in bulk crystals, placed in the middle of such stacks' channels, HSE06 gave a value for 43, and was 0.13 eV off on average (7% of the gap). That missed our marks, but beat predicting no change between like cases. Against 24 measured levels of transition metals placed likewise, HSE06 was 0.18 eV off on average (13% of the gap). That passed our check. Against 9 measured levels in insulators, which are less surely assigned, HSE06 gave a value for 7, and was 0.54 eV off on average (8% of the insulator's calculated gap), mostly too low. That missed our marks, but beat predicting no change between like cases. Against 36 measured valence offsets at insulators, HSE06 was 0.73 eV off on average (36% of their size), mostly too low. That missed our marks, but beat predicting no change between like cases. HSE06's isotropic hyperfine couplings were a median of 22% from 9 measured ones. That missed our marks, but beat predicting no change between like cases."], "members": [{"member": "a dangling bond on N, backed by two Si, at H131, 0.2 Å into the Si₀.₇₅Ge₀.₂₅ from interface 2, strained Si₀.₇₅Ge₀.₂₅(110) under nitrided SiO₂", "note": "The stack was built round an H atom at this site, so a larger passivant may have less room than one that was there as the insulator grew. Bare: In HSE06's charge +1 and 0 every held start rebonded, so that the defect left the site at which it was made, or spread into the glass. A level to a charge that stayed includes that rearrangement, which needn't be undone when the carrier returns.", "HSE06": 1.02, "HISS": 0.95, "r²SCAN": 1.14}, {"member": "a dangling bond on Si, backed by three O, at H133, 6.1 Å into the amorphous SiO₂ from interface 1, strained Si₀.₇₅Ge₀.₂₅(110) under nitrided SiO₂", "note": "The stack was built round an H atom at this site, so a larger passivant may have less room than one that was there as the insulator grew. Bare: In r²SCAN the search found a lower electronic state for charge −1, whose energy is given without a relaxation of its own. Bare: In charge +1 the atoms ended in different forms in HSE06 and r²SCAN, so part of their difference is one of structure.", "HSE06": 6.92, "HISS": 7.08, "r²SCAN": 7.04}, {"member": "a dangling bond on Si, backed by two Si and one Ge, at H121, 0.7 Å into the Si₀.₇₅Ge₀.₂₅ from interface 1, strained Si₀.₇₅Ge₀.₂₅(110) under nitrided SiO₂", "note": "The stack was built round an H atom at this site, so a larger passivant may have less room than one that was there as the insulator grew.", "HSE06": 5.59, "HISS": 5.7, "r²SCAN": 5.73}, {"member": "a dangling bond on Si, backed by two Si and one Ge, at H122, 1.0 Å into the Si₀.₇₅Ge₀.₂₅ from interface 2, strained Si₀.₇₅Ge₀.₂₅(110) under nitrided SiO₂", "note": "The stack was built round an H atom at this site, so a larger passivant may have less room than one that was there as the insulator grew.", "HSE06": 5.6, "HISS": 5.71, "r²SCAN": 5.73}], "agreement": {"margin": 0.05, "all methods": {"on_each_member's_sign": {"agree": 4, "disagree": 0}, "on_each_pair's_order": {"agree": 5, "disagree": 0, "too_close_to_tell": 1}}, "HISS against HSE06": {"on_each_member's_sign": {"agree": 4, "disagree": 0}, "on_each_pair's_order": {"agree": 5, "disagree": 0, "too_close_to_tell": 1}, "mean_difference": 0.0775, "mean_absolute_difference_as_percent_of_the_mean_size": 2.4, "mean_absolute_difference_in_changes_between_members_as_percent_of_their_mean_size": 3.9}, "r²SCAN against HSE06": {"on_each_member's_sign": {"agree": 4, "disagree": 0}, "on_each_pair's_order": {"agree": 5, "disagree": 0, "too_close_to_tell": 1}, "mean_difference": 0.128, "mean_absolute_difference_as_percent_of_the_mean_size": 2.7, "mean_absolute_difference_in_changes_between_members_as_percent_of_their_mean_size": 0.4}}}, {"quantity": "the energy that passivation takes up, in eV, with atoms exchanged with their elements and the Fermi level at mid-gap in Si₀.₇₅Ge₀.₂₅", "methods_and_checks": ["Plane-wave PAW DFT, with waves that fade out about a cutoff of 510 eV and end at 561, the one k-point (¼, ¼, ¼) and 0.01 eV of Gaussian smearing. The meta-GGA r²SCAN and the screened hybrid HSE06 each relaxed all the atoms, at a fixed lattice. The learned potential PET-MAD proposed the forms. Each defect is in its lowest held charge, and a group such as OH is whole unless a note says otherwise. A layer's band edges are calculated apart, in the same functional on a k-mesh, and lined up by the potential at its inner atoms. They are the bulk material's, and lack a thin layer's confinement, though a monolayer's are those of the lone sheet. A crystal's have r²SCAN's shift from spin–orbit coupling, which nothing else has, and a glass's lie in the tails of its bands. Against 10 measured activation energies of H₂'s reaction with dangling bonds and of the H's loss, with zero-point terms, HSE06 was 0.35 eV off on average (16% of their size). That missed our marks, but beat predicting no change between like cases. The others' mean misses were: HISS 0.36 eV (17%), r²SCAN 0.39 eV (18%). At the Si and Ge of a channel, its barriers counted from H₂ in the gas were on average 0.33 eV too low (21%), and its energies to free an H atom 0.48 eV too high (18%). Some of the measured barriers count from H₂ dissolved in the oxide, which could move that first error by 0.1 eV (6%) either way. Those are all in Si, SiGe, SiC or SiO₂, and no other material's, passivant's or step's energy was checked. r²SCAN's anharmonic X–H stretches were on average 2.6% from 12 measured ones, some of them on free surfaces. That failed our check, as it did no better between like cases than predicting no change. Against 10 measured levels of dangling bonds at Si and SiC under SiO₂, HSE06 was 0.58 eV off on average (28% of the gap). That failed our check, as it did no better between like cases than predicting no change. On Si its +1/0 levels were on average 0.31 eV too low (28%), and its 0/−1 levels 0.13 eV too high (12%). On SiC those of a C adatom over a second-layer C, which may not be the measured centre, were 2.01 eV too high (62%). Against 46 measured levels of main-group defects in bulk crystals, placed in the middle of such stacks' channels, HSE06 gave a value for 43, and was 0.13 eV off on average (7% of the gap). That missed our marks, but beat predicting no change between like cases. Against 24 measured levels of transition metals placed likewise, HSE06 was 0.18 eV off on average (13% of the gap). That passed our check. Against 9 measured levels in insulators, which are less surely assigned, HSE06 gave a value for 7, and was 0.54 eV off on average (8% of the insulator's calculated gap), mostly too low. That missed our marks, but beat predicting no change between like cases. Against 36 measured valence offsets at insulators, HSE06 was 0.73 eV off on average (36% of their size), mostly too low. That missed our marks, but beat predicting no change between like cases. HSE06's isotropic hyperfine couplings were a median of 22% from 9 measured ones. That missed our marks, but beat predicting no change between like cases."], "members": [{"member": "a dangling bond on N, backed by two Si, at H131, 0.2 Å into the Si₀.₇₅Ge₀.₂₅ from interface 2, strained Si₀.₇₅Ge₀.₂₅(110) under nitrided SiO₂", "note": "The stack was built round an H atom at this site, so a larger passivant may have less room than one that was there as the insulator grew. Bare: In HSE06's charge +1 and 0 every held start rebonded, so that the defect left the site at which it was made, or spread into the glass. A level to a charge that stayed includes that rearrangement, which needn't be undone when the carrier returns.", "HSE06": -0.25, "HISS": -0.31, "r²SCAN": -0.28}, {"member": "a dangling bond on Si, backed by three O, at H133, 6.1 Å into the amorphous SiO₂ from interface 1, strained Si₀.₇₅Ge₀.₂₅(110) under nitrided SiO₂", "note": "The stack was built round an H atom at this site, so a larger passivant may have less room than one that was there as the insulator grew. Bare: In r²SCAN the search found a lower electronic state for charge −1, whose energy is given without a relaxation of its own. Bare: In charge +1 the atoms ended in different forms in HSE06 and r²SCAN, so part of their difference is one of structure.", "HSE06": -6.14, "HISS": -6.43, "r²SCAN": -6.19}, {"member": "a dangling bond on Si, backed by two Si and one Ge, at H121, 0.7 Å into the Si₀.₇₅Ge₀.₂₅ from interface 1, strained Si₀.₇₅Ge₀.₂₅(110) under nitrided SiO₂", "note": "The stack was built round an H atom at this site, so a larger passivant may have less room than one that was there as the insulator grew.", "HSE06": -4.81, "HISS": -5.05, "r²SCAN": -4.88}, {"member": "a dangling bond on Si, backed by two Si and one Ge, at H122, 1.0 Å into the Si₀.₇₅Ge₀.₂₅ from interface 2, strained Si₀.₇₅Ge₀.₂₅(110) under nitrided SiO₂", "note": "The stack was built round an H atom at this site, so a larger passivant may have less room than one that was there as the insulator grew.", "HSE06": -4.82, "HISS": -5.06, "r²SCAN": -4.88}], "agreement": {"margin": 0.05, "all methods": {"on_each_member's_sign": {"agree": 4, "disagree": 0}, "on_each_pair's_order": {"agree": 5, "disagree": 0, "too_close_to_tell": 1}}, "HISS against HSE06": {"on_each_member's_sign": {"agree": 4, "disagree": 0}, "on_each_pair's_order": {"agree": 5, "disagree": 0, "too_close_to_tell": 1}, "mean_difference": -0.207, "mean_absolute_difference_as_percent_of_the_mean_size": 5.2, "mean_absolute_difference_in_changes_between_members_as_percent_of_their_mean_size": 3.9}, "r²SCAN against HSE06": {"on_each_member's_sign": {"agree": 4, "disagree": 0}, "on_each_pair's_order": {"agree": 5, "disagree": 0, "too_close_to_tell": 1}, "mean_difference": -0.0525, "mean_absolute_difference_as_percent_of_the_mean_size": 1.3, "mean_absolute_difference_in_changes_between_members_as_percent_of_their_mean_size": 0.7}}}]}